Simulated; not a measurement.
{"series": "Ions by the loss of OH from GeMeₙ(OH)2, in the gas", "what_changes": "the number of Me ligands, n", "about": "These values are gathered from the members' own records, and the series may have further members that aren't given here. A pair of members is compared in the methods that have both. The methods disagree on it if two put it in opposite orders, each by more than any stated margin, and it's otherwise too close to tell if one is within that margin. Signs are counted likewise. A percentage is null where the mean size is within the margin. Agreement between methods doesn't show that they're right.", "quantities": [{"quantity": "the threshold at 0 K of dissociative attachment, with the electron on what is lost, in eV", "methods_and_checks": ["A threshold is the least energy that an electron has to bring for the parts at rest, with no barrier or resonance calculated, and a negative one means that the step gives out energy. Single points in PySCF, in a triple-zeta basis with diffuse functions (quadruple zeta for CCSD(T)), on ωB97X-D3(BJ) structures, with a shared spin–orbit shift and, unless the value is vertical, zero-point energy. A member may never have been made. Each ion has the lowest form that any start reached. Other isomers weren't searched for, and may lie lower. Thresholds of attachment aren't checked against measurements."], "members": [{"member": "e⁻ + Ge(OH)2 → Ge(OH) + OH⁻", "ωB97M-V": 2.81, "PBE0-D3(BJ)": 2.83, "r²SCAN-D4": 2.85, "B2GP-PLYP-D3(BJ)": 2.79, "CCSD(T)": 2.79}, {"member": "e⁻ + GeMe(OH)2 → GeMe(OH) + OH⁻", "ωB97M-V": 0.96, "PBE0-D3(BJ)": 1.17, "r²SCAN-D4": 1.23, "B2GP-PLYP-D3(BJ)": 1.02, "CCSD(T)": 0.97}, {"member": "e⁻ + GeMe2(OH)2 → GeMe2(OH) + OH⁻", "ωB97M-V": 2.88, "PBE0-D3(BJ)": 2.87, "r²SCAN-D4": 2.81, "B2GP-PLYP-D3(BJ)": 2.87, "CCSD(T)": 2.93}], "agreement": {"margin": 0.05, "all methods": {"on_each_member's_sign": {"agree": 3, "disagree": 0}, "on_each_pair's_order": {"agree": 2, "disagree": 0, "too_close_to_tell": 1}}, "PBE0-D3(BJ) against ωB97M-V": {"on_each_member's_sign": {"agree": 3, "disagree": 0}, "on_each_pair's_order": {"agree": 2, "disagree": 0, "too_close_to_tell": 1}, "mean_difference": 0.0733, "mean_absolute_difference_as_percent_of_the_mean_size": 3.6, "mean_absolute_difference_in_changes_between_members_as_percent_of_their_mean_size": 11.5}, "r²SCAN-D4 against ωB97M-V": {"on_each_member's_sign": {"agree": 3, "disagree": 0}, "on_each_pair's_order": {"agree": 2, "disagree": 0, "too_close_to_tell": 1}, "mean_difference": 0.08, "mean_absolute_difference_as_percent_of_the_mean_size": 5.7, "mean_absolute_difference_in_changes_between_members_as_percent_of_their_mean_size": 17.7}, "B2GP-PLYP-D3(BJ) against ωB97M-V": {"on_each_member's_sign": {"agree": 3, "disagree": 0}, "on_each_pair's_order": {"agree": 3, "disagree": 0}, "mean_difference": 0.01, "mean_absolute_difference_as_percent_of_the_mean_size": 1.4, "mean_absolute_difference_in_changes_between_members_as_percent_of_their_mean_size": 4.2}, "CCSD(T) against ωB97M-V": {"on_each_member's_sign": {"agree": 3, "disagree": 0}, "on_each_pair's_order": {"agree": 3, "disagree": 0}, "mean_difference": 0.0133, "mean_absolute_difference_as_percent_of_the_mean_size": 1.2, "mean_absolute_difference_in_changes_between_members_as_percent_of_their_mean_size": 3.6}}}, {"quantity": "the threshold at 0 K of dissociative ionisation, in eV", "methods_and_checks": ["A threshold is the least energy that an electron has to bring for the parts at rest, with no barrier or resonance calculated, and a negative one means that the step gives out energy. Single points in PySCF, in a triple-zeta basis with diffuse functions (quadruple zeta for CCSD(T)), on ωB97X-D3(BJ) structures, with a shared spin–orbit shift and, unless the value is vertical, zero-point energy. A member may never have been made. Each ion has the lowest form that any start reached. Other isomers weren't searched for, and may lie lower. The check that follows covers only the members that are marked as within it. On 16 measured thresholds of dissociative ionisation (of halomethanes, three hydrides and three carbonyls), ωB97M-V is off by a mean of 0.25 eV (2.1%), which passes the limit of 3% that was set beforehand, as do its trends."], "members": [{"member": "e⁻ + Ge(OH)2 → Ge(OH)⁺ + OH + 2 e⁻", "ωB97M-V": 11.29, "PBE0-D3(BJ)": 11.32, "r²SCAN-D4": 11.43, "B2GP-PLYP-D3(BJ)": 11.35, "CCSD(T)": 11.44}, {"member": "e⁻ + GeMe(OH)2 → GeMe(OH)⁺ + OH + 2 e⁻", "ωB97M-V": 11.11, "PBE0-D3(BJ)": 11.08, "r²SCAN-D4": 11.14, "B2GP-PLYP-D3(BJ)": 11.16, "CCSD(T)": 11.28}], "agreement": {"margin": 0.05, "all methods": {"on_each_member's_sign": {"agree": 2, "disagree": 0}, "on_each_pair's_order": {"agree": 1, "disagree": 0}}, "PBE0-D3(BJ) against ωB97M-V": {"on_each_member's_sign": {"agree": 2, "disagree": 0}, "on_each_pair's_order": {"agree": 1, "disagree": 0}, "mean_difference": 0.0, "mean_absolute_difference_as_percent_of_the_mean_size": 0.3, "mean_absolute_difference_in_changes_between_members_as_percent_of_their_mean_size": 33.3}, "r²SCAN-D4 against ωB97M-V": {"on_each_member's_sign": {"agree": 2, "disagree": 0}, "on_each_pair's_order": {"agree": 1, "disagree": 0}, "mean_difference": 0.085, "mean_absolute_difference_as_percent_of_the_mean_size": 0.8, "mean_absolute_difference_in_changes_between_members_as_percent_of_their_mean_size": 61.1}, "B2GP-PLYP-D3(BJ) against ωB97M-V": {"on_each_member's_sign": {"agree": 2, "disagree": 0}, "on_each_pair's_order": {"agree": 1, "disagree": 0}, "mean_difference": 0.055, "mean_absolute_difference_as_percent_of_the_mean_size": 0.5, "mean_absolute_difference_in_changes_between_members_as_percent_of_their_mean_size": 5.6}, "CCSD(T) against ωB97M-V": {"on_each_member's_sign": {"agree": 2, "disagree": 0}, "on_each_pair's_order": {"agree": 1, "disagree": 0}, "mean_difference": 0.16, "mean_absolute_difference_as_percent_of_the_mean_size": 1.4, "mean_absolute_difference_in_changes_between_members_as_percent_of_their_mean_size": 11.1}}}, {"quantity": "the threshold at 0 K of dissociative attachment, with the electron on what remains, in eV", "methods_and_checks": ["A threshold is the least energy that an electron has to bring for the parts at rest, with no barrier or resonance calculated, and a negative one means that the step gives out energy. Single points in PySCF, in a triple-zeta basis with diffuse functions (quadruple zeta for CCSD(T)), on ωB97X-D3(BJ) structures, with a shared spin–orbit shift and, unless the value is vertical, zero-point energy. A member may never have been made. Each ion has the lowest form that any start reached. Other isomers weren't searched for, and may lie lower. Thresholds of attachment aren't checked against measurements."], "members": [{"member": "e⁻ + Ge(OH)2 → Ge(OH)⁻ + OH", "ωB97M-V": 3.98, "PBE0-D3(BJ)": 3.74, "r²SCAN-D4": 3.72, "B2GP-PLYP-D3(BJ)": 3.99, "CCSD(T)": 3.96}, {"member": "e⁻ + GeMe(OH)2 → GeMe(OH)⁻ + OH", "ωB97M-V": 2.44, "PBE0-D3(BJ)": 2.4, "r²SCAN-D4": 2.42, "B2GP-PLYP-D3(BJ)": 2.5, "CCSD(T)": 2.47}], "agreement": {"margin": 0.05, "all methods": {"on_each_member's_sign": {"agree": 2, "disagree": 0}, "on_each_pair's_order": {"agree": 1, "disagree": 0}}, "PBE0-D3(BJ) against ωB97M-V": {"on_each_member's_sign": {"agree": 2, "disagree": 0}, "on_each_pair's_order": {"agree": 1, "disagree": 0}, "mean_difference": -0.14, "mean_absolute_difference_as_percent_of_the_mean_size": 4.4, "mean_absolute_difference_in_changes_between_members_as_percent_of_their_mean_size": 13.0}, "r²SCAN-D4 against ωB97M-V": {"on_each_member's_sign": {"agree": 2, "disagree": 0}, "on_each_pair's_order": {"agree": 1, "disagree": 0}, "mean_difference": -0.14, "mean_absolute_difference_as_percent_of_the_mean_size": 4.4, "mean_absolute_difference_in_changes_between_members_as_percent_of_their_mean_size": 15.6}, "B2GP-PLYP-D3(BJ) against ωB97M-V": {"on_each_member's_sign": {"agree": 2, "disagree": 0}, "on_each_pair's_order": {"agree": 1, "disagree": 0}, "mean_difference": 0.035, "mean_absolute_difference_as_percent_of_the_mean_size": 1.1, "mean_absolute_difference_in_changes_between_members_as_percent_of_their_mean_size": 3.2}, "CCSD(T) against ωB97M-V": {"on_each_member's_sign": {"agree": 2, "disagree": 0}, "on_each_pair's_order": {"agree": 1, "disagree": 0}, "mean_difference": 0.005, "mean_absolute_difference_as_percent_of_the_mean_size": 0.8, "mean_absolute_difference_in_changes_between_members_as_percent_of_their_mean_size": 3.2}}}]}